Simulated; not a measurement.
{"formula": "Ba2CuIrO6", "space_group": "I4/m", "property": "effective masses", "method": {"name": "r²SCAN without spin–orbit coupling or phonons, as the bare bands' conductivity masses, averaged over each edge's carriers at 300 K", "program": "The DFT code and BoltzTraP2 26.3.1", "known_error": "We have no test on magnets or on bands as narrow as its holes', whose masses depend strongly on the functional, and whose real carriers often hop as small polarons."}, "notes": ["A carrier's mass is the harmonic mean over directions.", "The distance to the next band is the least at one k-point, among the states within 0.1 eV of the edge.", "The masses are averaged over magnetic domains.", "Spin–orbit coupling on its heavy atoms can change the masses markedly.", "The moments are held in their order, which a real crystal may have lost at 300 K. Another order, even of nearly the same energy, can halve or double a heavy mass.", "The remaining notes are on the crystal's structure and ground state.", "The magnetic orders were compared without spin–orbit coupling, which is strong on Ir, and can change which is lowest.", "r²SCAN can choose the wrong magnetic order, or give one to a crystal that really has none."], "caution": "Some of these results are doubtful; see the notes after them.", "values": {"electron_mass_mₑ": 1.7, "electron_masses_by_direction_mₑ": {"in the ab plane": 1.2, "along c": 13}, "electron_density_of_states_mass_mₑ": 3.7, "effective_density_of_conduction_states_at_300_K_per_cm3": 1.8e+20, "distance_to_the_next_conduction_band_of_its_spin_eV": 0.12, "hole_mass_mₑ": 4.6, "hole_masses_by_direction_mₑ": {"in the ab plane": 3.4, "along c": 18}, "hole_density_of_states_mass_mₑ": 7.1, "effective_density_of_valence_states_at_300_K_per_cm3": 4.7e+20, "distance_to_the_next_valence_band_of_its_spin_eV": 0.04}, "structure": {"cell": {"a": 5.53, "c": 8.709}, "sites": [["Ba", "4d", 0, 0.5, 0.25], ["Cu", "2a", 0, 0, 0], ["Ir", "2b", 0, 0, 0.5], ["O", "4e", 0, 0, 0.2785], ["O", "8h", 0.2308, 0.2727, 0]], "relaxed_in": "r²SCAN", "starting_structure": "a calculated one, made by putting other elements into a structure from the Materials Project or the Crystallography Open Database and relaxing it with the learned potential PET-OMat"}, "ground_state": {"method": "r²SCAN", "program": "dft", "energy_above_hull_meV_per_atom": 14, "magnetic_order": "antiferromagnetic"}, "notes_on_the_results": {"notes": ["The gap of these bands, 0.54 eV, is well under HSE06's, 1.84, but HSE06 can overstate the gaps of such compounds, so either may be the nearer.", "The real crystal may be a metal, without these band edges.", "The magnetic cell is twice as large as the crystal's primitive cell. That folds the bands, so the next band can be the same one, brought from another wavevector.", "The remaining notes are on the crystal's structure and ground state.", "In its magnetic order, a distortion shifts atoms by up to 0.03 Å, which is averaged out in the structure that is given.", "Without a U, the gap in r²SCAN of a compound with moments on an open d shell can be several times too narrow."]}, "run_times": {"this_property": ["r²SCAN single point with band energies, 6 runs (20 atoms, 500 k-points, spin-polarised): from 98 s (bands at 1 k-point) to 3.1 min (bands at 320 k-points) on 16 vCPUs (AMD EPYC), summing to 15 min.", "BoltzTraP2, band interpolation and Boltzmann transport (20 atoms, 14 bands, 628 irreducible k-points): 17 s on 4 vCPUs (AMD EPYC).", "Together these used 4.0 vCPU-hours."]}}